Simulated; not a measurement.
{"formula": "Zr2Cr3Fe", "space_group": "C2/m", "property": "plasma frequency and Fermi velocity", "method": {"name": "r²SCAN", "program": "The DFT code and BoltzTraP2 26.3.1", "known_error": "In our tests on 28 metals, its plasma frequencies missed the measured ones by 13% in the median and were mostly too high, most of all in the magnets Fe and FeSn, at 1.7 and 2.6 times the measured."}, "notes": ["BoltzTraP2 interpolated the bands from 595 irreducible k-points. The sums over the Fermi surface are at 300 K, without spin–orbit coupling. The plasma frequency is Drude's, unscreened. All electrons are taken to have one mean free path λ, which isn't calculated. Correlations that make electrons heavier are left out.", "These are the figures of the magnetic order that is given, and can change much with that order.", "The remaining notes are on the crystal's structure and ground state.", "r²SCAN puts the magnetic metals Cr, Fe and Co too low in energy beside many of their compounds, so one that has been made can seem unstable, most of all where that element is among its competing phases.", "r²SCAN can give a metal moments that are too large, or that the real one lacks, and can choose the wrong order.", "r²SCAN's large moments on Cr made several metals' volumes over 5% too large in our tests."], "caution": "The crystal's structure or ground state is in some doubt; see the notes after the results.", "values": {"plasma_frequency_eV": 3.11, "rms_fermi_velocity_1e5_m_per_s": 3.02, "resistivity_times_mean_free_path_1e-16_ohm_m2": 15.9, "lowest_plasma_frequency_eV": 2.83, "highest_plasma_frequency_eV": 3.42, "resistivity_times_mean_free_path_along_best_axis_1e-16_ohm_m2": 13.6, "resistivity_times_mean_free_path_along_worst_axis_1e-16_ohm_m2": 18.1, "spin_polarisation_of_current_percent": -16}, "structure": {"cell": {"a": 8.645, "b": 5.369, "c": 5.24, "beta": 126.79}, "sites": [["Zr", "4i", 0.374, 0, 0.1255], ["Cr", "2a", 0, 0, 0], ["Cr", "4f", 0.25, 0.25, 0.5], ["Fe", "2c", 0, 0, 0.5]], "relaxed_in": "r²SCAN", "starting_structure": "a calculated one from the Alexandria database"}, "ground_state": {"method": "r²SCAN", "program": "dft", "energy_above_hull_meV_per_atom": 124, "magnetic_order": "ferrimagnetic"}, "notes_on_the_results": {"notes": ["The plasma frequency is 3.42 eV at 7° from a, 3.05 at 7° from the normal to the ab plane and 2.83 along b, with a root mean square of 3.11.", "The resistivity times λ is 13.6 × 10⁻¹⁶ Ω m² at 9° from a, 16.7 at 9° from the normal to the ab plane and 18.1 along b, with a harmonic mean of 15.9.", "The mean plasma frequency is 2.02 eV for the majority spin and 2.37 eV for the minority spin, which add in squares. In these sums the two spins have 0.28 and 0.38 states per eV and atom, with root-mean-square velocities of 3.01 and 3.02 × 10⁵ m/s. With one relaxation time, the current's spin polarisation is 16%, in favour of the minority spin.", "The remaining notes are on the crystal's structure and ground state.", "The crystal's relaxation began in space group R-3m with 6 atoms in the primitive cell, and didn't keep that symmetry.", "An estimate puts this formula's other structure higher. It rests on a stored DFT result in the DFT code's r²SCAN.", "A non-collinear magnetic order, of which none was calculated, is likely to be lower."]}, "run_times": {"this_property": ["r²SCAN single point with band energies, 3 runs (6 atoms, 945 k-points, spin-polarised): from 18 s (bands at 320 k-points) to 25 s (bands at 205 k-points) on 16 vCPUs (AMD EPYC), summing to 64 s.", "BoltzTraP2, band interpolation and Boltzmann transport, 2 runs (6 atoms, 11 bands): 5 s (205 irreducible k-points) and 7 s (595 irreducible k-points) on 4 vCPUs (AMD EPYC).", "Together these used 18 vCPU-minutes."]}}